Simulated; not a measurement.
{"fragment": "C2H2", "formula": "C2H2", "face": "MnP-type RhSi(011)", "about": "Part of a network of reactions for the thermal atomic layer deposition of RhSi on itself. The slab was cut from the crystal at rev-vdW-DF2's lattice (a = 5.570, b = 3.107, c = 6.393 Å), and is 7.0 Å thick, with its lowest 50% of atoms held and Si outermost. In rev-vdW-DF2 it had the lowest surface energy of 38 endings of 9 low-index faces that aren't polar, each in its smallest cell, at chemical potentials midway between those of the film's equilibria with its two neighbouring solids. In rev-vdW-DF2's tests of this slab with Cl, CO and an adatom, a finer k-mesh than the energies' moved an energy of adsorption by up to 0.02 eV (1.2%), and more held layers by 0.05 eV (3.8%), where the percentages are of those energies' mean size. The film is taken to be this form of the crystal, though it may grow in another, or be amorphous.", "method": "Plane-wave PAW DFT. rev-vdW-DF2 made the structures and vibrations, from starts that learned potentials proposed, and r²SCAN+rVV10, optB88-vdW and RPBE are single points on those structures. optB88-vdW is close kin to rev-vdW-DF2, so their agreement shows little, and RPBE has no dispersion, so it binds large fragments too weakly. A star marks what is adsorbed. Each fragment is alone in its cell on a clean face, where a film that grows is crowded and rough. Energies are electronic, with no zero-point energy unless they say so. The slab is Rh48Si48, with its lowest 48 atoms held, in a cell of 1.58 nm² by 22.5 Å, with a dipole correction. Its k-mesh is 2×2 shifted for structures and 2×2 shifted for energies, which are extrapolated from a Gaussian smearing of 0.2 eV. Each energy had a search for lower electronic states. rev-vdW-DF2's also tested for a magnet, and the other methods have spin only where it found one. Free molecules and solids were relaxed in rev-vdW-DF2 too, in cells and meshes of their own, and each method has one cutoff for them and the slab. Atoms count as bonded within 1.22 times the sum of their covalent radii plus 0.1 Å, and hollows of different stacking aren't told apart. Wavenumbers are with the slab held still, so by the reduced mass the stretch of a bond to one of its atoms is too low, by up to about half where that atom is much the lighter.", "search": "The learned potential PET-MAD relaxed 40 starts, which were made by docking it at random sites. It then tried 16 changes to the lowest. Another learned potential relaxed 96 more starts. DFT relaxed 5 of the proposed structures.", "known_errors": ["Against 9 binding energies of H, O and small molecules on Ru, Rh and Ir, derived from measurements, the mean absolute error was 0.33 eV (29% of the mean size) in rev-vdW-DF2, 0.49 (43%) in r²SCAN+rVV10, 0.33 (29%) in optB88-vdW and 0.29 (25%) in RPBE. In rev-vdW-DF2, all of them were too strong. RPBE's error is mostly that of NH₃ and two alkanes, which it binds too weakly or not at all. In rev-vdW-DF2, 7 differences between them of over 0.2 eV (0.61 on average) were 25% off, and 100% had the right sign. So rev-vdW-DF2 missed our pass mark (0.2 eV and 25%, with differences under 50% off and 85% right in sign). Trends between faces are barely tested. No measured case had a halogen, a precursor or a large ligand, or was on Mo or a compound.", "A random 75 early fragments were searched again, about three times as hard and from another seed. In rev-vdW-DF2 that found a state over 0.1 eV lower (3% of a mean formation energy) in 6 of them, by at most 0.8 eV. The larger ones among them had had about 50 to 65 starts on PET-MAD, where later ones have 112."], "adsorption_energy_eV": {"reaction": "C2H2(g) → C2H2*", "rev-vdW-DF2": -2.19, "r²SCAN+rVV10": -2.4, "optB88-vdW": -2.14, "RPBE": -1.62, "range": "0.78 eV, 37% of their mean size (0.26 eV without RPBE)", "signs": "agree"}, "formation_energy_eV": {"reaction": "2 CH4(g) → C2H2* + 3 H2(g)", "rev-vdW-DF2": 2.31, "r²SCAN+rVV10": 2.51, "optB88-vdW": 2.29, "RPBE": 2.92, "range": "0.63 eV, 25% of their mean size (0.22 eV without RPBE)", "signs": "agree"}, "desorption": {"about": "Whole, by detailed balance with an ideal gas, assuming that every collision sticks with no barrier, on 15 sites a nm². It may react sooner. The adsorbate's atoms vibrate harmonically on a rigid slab, with imaginary modes and those under 50 cm⁻¹ raised to that, which understates the entropy of what is loosely bound.", "°C": [200, 300, 400], "rev-vdW-DF2_zero_point_change_on_adsorbing_eV": 0.11, "free_energy_of_adsorption_at_10_Pa_eV": {"rev-vdW-DF2": [-0.89, -0.62, -0.36], "r²SCAN+rVV10": [-1.1, -0.84, -0.58], "optB88-vdW": [-0.84, -0.57, -0.31], "RPBE": [-0.32, -0.05, 0.21]}, "log10_rate_constant_per_s": {"rev-vdW-DF2": [-5.3, -1.3, 1.4], "r²SCAN+rVV10": [-7.5, -3.2, -0.2], "optB88-vdW": [-4.7, -0.9, 1.8], "RPBE": [0.8, 3.7, 5.7], "range": [8.3, 6.9, 5.9], "range_without_RPBE": [2.8, 2.3, 2.0]}}, "in_rev-vdW-DF2": {"bonded": "C to 1 Rh and 1 Si (×2)", "bonds_to_the_slab_Å": {"C1–Si(s)": [1.89], "C1–Rh(s)": [2.27], "C3–Si(s)": [1.88], "C3–Rh(s)": [2.36]}, "own_bonds_Å": {"C1–H2": 1.1, "C1–C3": 1.41, "C3–H4": 1.1}, "bader_charge_e": -1.37, "bader_charges_e": {"C1": -0.74, "H2": 0.05, "C3": -0.73, "H4": 0.05}, "work_function_eV": {"clean": 4.84, "with_it": 4.78}, "d_band_centre_of_the_bonded_atoms_when_clean_eV": -2.07, "largest_move_of_a_slab_atom_Å": 0.29, "wavenumbers_cm-1": "202 356 381 507 626 754 905 1051 1221 1253 3001 3020", "poses_and_their_eV_above_it_on_the_structures_mesh": [["C to 1 Rh and 1 Si (×2)", 0.0], ["C to 1 Rh and 1 Si (×2)", 0.1], ["C to 1 Rh and 1 Si (×2)", 0.46], ["C to 1 Rh; C to 1 Si", 0.56], ["C to 1 Rh and 1 Si; C to 2 Rh", 0.6]], "structure_Å": "C1 0.00 0.00 1.45; H2 0.92 -0.19 2.02; C3 -1.05 -0.94 1.56; H4 -0.90 -1.79 2.23; Rh(s) -0.15 -0.92 -0.62; Si(s) -0.03 1.44 0.22; Si(s) -2.40 -0.98 0.27"}, "run_times": ["a search for a fragment's poses with the learned potential PET-MAD (100 atoms): 215 s on 16 vCPUs (AMD EPYC).", "relaxations with a learned potential, and not DFT (100 atoms): 20 s on one shared H100.", "rev-vdW-DF2 relaxation of a slab, 6 runs (96 to 100 atoms): 34 to 238 s each on 16 vCPUs (AMD EPYC, Intel Xeon).", "rev-vdW-DF2 single point on a slab, with a search for lower electronic states, 3 runs (96 to 100 atoms): 20 to 622 s each on 16 vCPUs (AMD EPYC, Intel Xeon).", "r²SCAN+rVV10 single point on a slab, with a search for lower electronic states, 2 runs (96 to 100 atoms): 98 to 537 s each on 16 vCPUs (AMD EPYC, Intel Xeon).", "optB88-vdW single point on a slab, with a search for lower electronic states, 2 runs (96 to 100 atoms): 34 to 73 s each on 16 vCPUs (AMD EPYC).", "RPBE single point on a slab, with a search for lower electronic states, 2 runs (96 to 100 atoms): 19 to 22 s each on 16 vCPUs (AMD EPYC).", "rev-vdW-DF2 force constants of an adsorbate by finite differences in the DFT code (100 atoms): 706 s on 16 vCPUs (AMD EPYC)."]}